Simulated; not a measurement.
{"series": "Wet etching by water, with no further water molecules: SiF₃ bound to SiH₃ through a bridge", "what_changes": "the bridge", "about": "These values are gathered from the members' own records, and the series may have further members that aren't given here. A pair of members is compared in the methods that have both. The methods disagree on it if two put it in opposite orders, each by more than any stated margin, and it's otherwise too close to tell if one is within that margin. Signs are counted likewise. A percentage is null where the mean size is within the margin. Agreement between methods doesn't show that they're right.", "quantities": [{"quantity": "the free-energy barrier at 25 °C, in kJ/mol, as the largest rise from the separate reactants, their complex or an intermediate", "methods_and_checks": ["Each cluster is a free molecule, whose name gives the bond that breaks after a dash, or as atoms 1 and 2 of its SMILES, and one step's rate isn't a film's etch rate. The functionals' values are def2-TZVPD single points by PySCF 2.15.1, in SMD water unless another continuum is named, on B3LYP-D4's structures, which a learned potential proposed, and with B3LYP-D4's vibrations. Any CCSD(T) is Psi4 1.11's DLPNO, with MP2's correction to the basis limit and ωB97M-V's solvation. The separate reactants are the cluster alone, and the etchant with its waters, each at 1 mol/L but for water, which is pure. Every method's barrier is along the path whose top is the lowest found by ωB97M-V, though it may start from a minimum beside that path, and every method's highest free energy is on that same path, which needn't be the lowest by the other methods. These calculations missed their check against measurements. ωB97M-V's barriers are 13 kJ/mol (17%) off on average for molecules in water, and order 49 of 53 clearly different pairs rightly, but its differences are about as far off as the measured ones are large. Against films' etch rates it's 27 kJ/mol (30%) off for Si, Ge and their compounds, and 44 (54%) too low for metals' oxides. It orders only 24 of 35 clear pairs of films rightly, and wrongly makes nitride faster than silica in dilute HF, and Ge slower than Si in H₂O₂."], "members": [{"member": "SiF₃–OSiH₃", "note": "Associative.", "ωB97M-V": 112.0, "PBE0-D3(BJ)": 108.1, "r²SCAN-D4": 103.1, "LC-ωPBE-D3(BJ)": 109.4, "CCSD(T)": 124.2, "ωB97M-V in C-PCM": 112.8}, {"member": "SiF₃–NHSiH₃", "note": "Associative.", "ωB97M-V": 105.2, "PBE0-D3(BJ)": 98.0, "r²SCAN-D4": 93.0, "LC-ωPBE-D3(BJ)": 101.5, "CCSD(T)": 116.0, "ωB97M-V in C-PCM": 103.8}, {"member": "SiF₃–N(SiH₃)₂", "note": "Associative.", "ωB97M-V": 113.9, "PBE0-D3(BJ)": 109.0, "r²SCAN-D4": 103.0, "LC-ωPBE-D3(BJ)": 110.9, "CCSD(T)": 124.5, "ωB97M-V in C-PCM": 115.1}], "agreement": {"margin": 4.0, "all methods": {"on_each_member's_sign": {"agree": 3, "disagree": 0}, "on_each_pair's_order": {"agree": 2, "disagree": 0, "too_close_to_tell": 1}}, "PBE0-D3(BJ) against ωB97M-V": {"on_each_member's_sign": {"agree": 3, "disagree": 0}, "on_each_pair's_order": {"agree": 2, "disagree": 0, "too_close_to_tell": 1}, "mean_difference": -5.33, "mean_absolute_difference_as_percent_of_the_mean_size": 4.8, "mean_absolute_difference_in_changes_between_members_as_percent_of_their_mean_size": 37.9}, "r²SCAN-D4 against ωB97M-V": {"on_each_member's_sign": {"agree": 3, "disagree": 0}, "on_each_pair's_order": {"agree": 2, "disagree": 0, "too_close_to_tell": 1}, "mean_difference": -10.7, "mean_absolute_difference_as_percent_of_the_mean_size": 9.7, "mean_absolute_difference_in_changes_between_members_as_percent_of_their_mean_size": 37.9}, "LC-ωPBE-D3(BJ) against ωB97M-V": {"on_each_member's_sign": {"agree": 3, "disagree": 0}, "on_each_pair's_order": {"agree": 2, "disagree": 0, "too_close_to_tell": 1}, "mean_difference": -3.1, "mean_absolute_difference_as_percent_of_the_mean_size": 2.8, "mean_absolute_difference_in_changes_between_members_as_percent_of_their_mean_size": 12.6}, "CCSD(T) against ωB97M-V": {"on_each_member's_sign": {"agree": 3, "disagree": 0}, "on_each_pair's_order": {"agree": 2, "disagree": 0, "too_close_to_tell": 1}, "mean_difference": 11.2, "mean_absolute_difference_as_percent_of_the_mean_size": 10.1, "mean_absolute_difference_in_changes_between_members_as_percent_of_their_mean_size": 18.4}, "ωB97M-V in C-PCM against ωB97M-V": {"on_each_member's_sign": {"agree": 3, "disagree": 0}, "on_each_pair's_order": {"agree": 2, "disagree": 0, "too_close_to_tell": 1}, "mean_difference": 0.2, "mean_absolute_difference_as_percent_of_the_mean_size": 1.0, "mean_absolute_difference_in_changes_between_members_as_percent_of_their_mean_size": 29.9}}}, {"quantity": "the path's highest free energy above the separate reactants at 25 °C, in kJ/mol", "methods_and_checks": ["Each cluster is a free molecule, whose name gives the bond that breaks after a dash, or as atoms 1 and 2 of its SMILES, and one step's rate isn't a film's etch rate. The functionals' values are def2-TZVPD single points by PySCF 2.15.1, in SMD water unless another continuum is named, on B3LYP-D4's structures, which a learned potential proposed, and with B3LYP-D4's vibrations. Any CCSD(T) is Psi4 1.11's DLPNO, with MP2's correction to the basis limit and ωB97M-V's solvation. The separate reactants are the cluster alone, and the etchant with its waters, each at 1 mol/L but for water, which is pure. Every method's barrier is along the path whose top is the lowest found by ωB97M-V, though it may start from a minimum beside that path, and every method's highest free energy is on that same path, which needn't be the lowest by the other methods. These calculations missed their check against measurements. ωB97M-V's barriers are 13 kJ/mol (17%) off on average for molecules in water, and order 49 of 53 clearly different pairs rightly, but its differences are about as far off as the measured ones are large. Against films' etch rates it's 27 kJ/mol (30%) off for Si, Ge and their compounds, and 44 (54%) too low for metals' oxides. It orders only 24 of 35 clear pairs of films rightly, and wrongly makes nitride faster than silica in dilute HF, and Ge slower than Si in H₂O₂."], "members": [{"member": "SiF₃–OSiH₃", "ωB97M-V": 112.0, "PBE0-D3(BJ)": 108.1, "r²SCAN-D4": 103.1, "LC-ωPBE-D3(BJ)": 109.4, "CCSD(T)": 124.2, "ωB97M-V in C-PCM": 112.8}, {"member": "SiF₃–NHSiH₃", "ωB97M-V": 105.2, "PBE0-D3(BJ)": 98.0, "r²SCAN-D4": 93.0, "LC-ωPBE-D3(BJ)": 101.5, "CCSD(T)": 116.0, "ωB97M-V in C-PCM": 103.8}, {"member": "SiF₃–N(SiH₃)₂", "ωB97M-V": 113.9, "PBE0-D3(BJ)": 109.0, "r²SCAN-D4": 103.0, "LC-ωPBE-D3(BJ)": 110.9, "CCSD(T)": 124.5, "ωB97M-V in C-PCM": 115.1}], "agreement": {"margin": 4.0, "all methods": {"on_each_member's_sign": {"agree": 3, "disagree": 0}, "on_each_pair's_order": {"agree": 2, "disagree": 0, "too_close_to_tell": 1}}, "PBE0-D3(BJ) against ωB97M-V": {"on_each_member's_sign": {"agree": 3, "disagree": 0}, "on_each_pair's_order": {"agree": 2, "disagree": 0, "too_close_to_tell": 1}, "mean_difference": -5.33, "mean_absolute_difference_as_percent_of_the_mean_size": 4.8, "mean_absolute_difference_in_changes_between_members_as_percent_of_their_mean_size": 37.9}, "r²SCAN-D4 against ωB97M-V": {"on_each_member's_sign": {"agree": 3, "disagree": 0}, "on_each_pair's_order": {"agree": 2, "disagree": 0, "too_close_to_tell": 1}, "mean_difference": -10.7, "mean_absolute_difference_as_percent_of_the_mean_size": 9.7, "mean_absolute_difference_in_changes_between_members_as_percent_of_their_mean_size": 37.9}, "LC-ωPBE-D3(BJ) against ωB97M-V": {"on_each_member's_sign": {"agree": 3, "disagree": 0}, "on_each_pair's_order": {"agree": 2, "disagree": 0, "too_close_to_tell": 1}, "mean_difference": -3.1, "mean_absolute_difference_as_percent_of_the_mean_size": 2.8, "mean_absolute_difference_in_changes_between_members_as_percent_of_their_mean_size": 12.6}, "CCSD(T) against ωB97M-V": {"on_each_member's_sign": {"agree": 3, "disagree": 0}, "on_each_pair's_order": {"agree": 2, "disagree": 0, "too_close_to_tell": 1}, "mean_difference": 11.2, "mean_absolute_difference_as_percent_of_the_mean_size": 10.1, "mean_absolute_difference_in_changes_between_members_as_percent_of_their_mean_size": 18.4}, "ωB97M-V in C-PCM against ωB97M-V": {"on_each_member's_sign": {"agree": 3, "disagree": 0}, "on_each_pair's_order": {"agree": 2, "disagree": 0, "too_close_to_tell": 1}, "mean_difference": 0.2, "mean_absolute_difference_as_percent_of_the_mean_size": 1.0, "mean_absolute_difference_in_changes_between_members_as_percent_of_their_mean_size": 29.9}}}, {"quantity": "the free energy of the whole reaction with the neutral reagent, between separate molecules with no explicit water at 25 °C, in kJ/mol", "methods_and_checks": ["Each cluster is a free molecule, whose name gives the bond that breaks after a dash, or as atoms 1 and 2 of its SMILES, and one step's rate isn't a film's etch rate. The functionals' values are def2-TZVPD single points by PySCF 2.15.1, in SMD water unless another continuum is named, on B3LYP-D4's structures, which a learned potential proposed, and with B3LYP-D4's vibrations. Any CCSD(T) is Psi4 1.11's DLPNO, with MP2's correction to the basis limit and ωB97M-V's solvation. The separate reactants are the cluster alone, and the etchant with its waters, each at 1 mol/L but for water, which is pure.", "Against eight measured equilibria, ωB97M-V's net reactions are 28 kJ/mol (109%) too favourable for the four in which HF replaces a borate's OH, and 6 (47%) off on average for the rest."], "members": [{"member": "SiF₃–OSiH₃", "ωB97M-V": 1.5, "PBE0-D3(BJ)": 1.7, "r²SCAN-D4": 0.1, "LC-ωPBE-D3(BJ)": 3.7, "CCSD(T)": 4.0, "ωB97M-V in C-PCM": 2.2}, {"member": "SiF₃–NHSiH₃", "ωB97M-V": -30.4, "PBE0-D3(BJ)": -28.5, "r²SCAN-D4": -34.3, "LC-ωPBE-D3(BJ)": -26.5, "CCSD(T)": -30.7, "ωB97M-V in C-PCM": -35.9}, {"member": "SiF₃–N(SiH₃)₂", "ωB97M-V": -38.2, "PBE0-D3(BJ)": -36.5, "r²SCAN-D4": -42.2, "LC-ωPBE-D3(BJ)": -33.6, "CCSD(T)": -39.1, "ωB97M-V in C-PCM": -42.2}], "agreement": {"margin": 4.0, "all methods": {"on_each_member's_sign": {"agree": 2, "disagree": 0, "too_close_to_tell": 1}, "on_each_pair's_order": {"agree": 3, "disagree": 0}}, "PBE0-D3(BJ) against ωB97M-V": {"on_each_member's_sign": {"agree": 2, "disagree": 0, "too_close_to_tell": 1}, "on_each_pair's_order": {"agree": 3, "disagree": 0}, "mean_difference": 1.27, "mean_absolute_difference_as_percent_of_the_mean_size": 5.4, "mean_absolute_difference_in_changes_between_members_as_percent_of_their_mean_size": 4.3}, "r²SCAN-D4 against ωB97M-V": {"on_each_member's_sign": {"agree": 2, "disagree": 0, "too_close_to_tell": 1}, "on_each_pair's_order": {"agree": 3, "disagree": 0}, "mean_difference": -3.1, "mean_absolute_difference_as_percent_of_the_mean_size": 13.3, "mean_absolute_difference_in_changes_between_members_as_percent_of_their_mean_size": 6.5}, "LC-ωPBE-D3(BJ) against ωB97M-V": {"on_each_member's_sign": {"agree": 2, "disagree": 0, "too_close_to_tell": 1}, "on_each_pair's_order": {"agree": 3, "disagree": 0}, "mean_difference": 3.57, "mean_absolute_difference_as_percent_of_the_mean_size": 15.3, "mean_absolute_difference_in_changes_between_members_as_percent_of_their_mean_size": 6.0}, "CCSD(T) against ωB97M-V": {"on_each_member's_sign": {"agree": 2, "disagree": 0, "too_close_to_tell": 1}, "on_each_pair's_order": {"agree": 3, "disagree": 0}, "mean_difference": 0.433, "mean_absolute_difference_as_percent_of_the_mean_size": 5.3, "mean_absolute_difference_in_changes_between_members_as_percent_of_their_mean_size": 8.6}, "ωB97M-V in C-PCM against ωB97M-V": {"on_each_member's_sign": {"agree": 2, "disagree": 0, "too_close_to_tell": 1}, "on_each_pair's_order": {"agree": 3, "disagree": 0}, "mean_difference": -2.93, "mean_absolute_difference_as_percent_of_the_mean_size": 14.6, "mean_absolute_difference_in_changes_between_members_as_percent_of_their_mean_size": 15.6}}}]}